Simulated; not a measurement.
{"formula": "TlAg2PdF8", "space_group": "Cmmm", "property": "relaxed structure and formation energy", "method": {"name": "r²SCAN", "program": "our DFT code", "known_error": "On oxides and halides in our tests, it missed measured formation enthalpies by 0.07 eV per atom and volumes by 1% on average. Its competing phases and elements may have used any of our builds. Put on one zero, their energies agreed within 0.13 meV per atom in nine of ten, but about one magnetic run in fifty ended in another state."}, "notes": ["The values with spin–orbit coupling rest on a further run, with no atom moved and the spins started along c. All the others leave it out. In our tests on six compounds, our DFT code and VASP differed by 0.01 eV per atom on average in the coupling's effect on the formation energy.", "The hull is built from a list of measured and predicted phases of these elements, in the same method. Most of those were relaxed by a learned potential and then loosely by DFT, which in a few left the potential's cell as it was.", "In our tests the cohesive energies of 22 transition metals missed by 0.4 eV per atom on average, and a compound carries its elements' errors in proportion.", "Without spin–orbit coupling, which lowers free atoms of Tl, Pb, Bi and Po, the cohesive energy is too high.", "A label such as F1 counts that element's sites, in the structure's order.", "Our list of phases has no other structure of this formula, so none was compared.", "Its gap is called direct or indirect in the zone of the magnetic cell, which is twice as large as the crystal's primitive cell and folds its bands.", "r²SCAN can choose the wrong magnetic order, or give one to a crystal that really has none."], "caution": "Some of these results are doubtful; see the notes after them.", "values": {"formation_energy_eV_per_atom": -1.55, "energy_above_hull_meV_per_atom": 38, "cohesive_energy_eV_per_atom": 3.13, "band_gap_eV": 0.5, "gap_is_direct": false, "least_direct_gap_eV": 0.59, "density_g_per_cm3": 6.0, "volume_Å3_per_atom": 15.64, "magnetic_order": "antiferromagnetic", "kind_of_order_is_decided_in_this_method": true, "net_moment_μB_per_formula_unit": 0.0, "formation_energy_with_spin_orbit_eV_per_atom": -1.54, "band_gap_with_spin_orbit_eV": 0.49, "dimensions_of_bonding": 3, "is_polar": false, "nearest_neighbours_Å": {"Pd–F": 1.95, "Tl–F": 2.11, "Ag–F": 2.35}, "neighbours": {"Tl": "6 F (2 at 2.11 and 4 at 2.25 Å) [TlF₆ octahedron, angles 74 to 106°]", "Ag": "6 F (2 at 2.35, 2 at 2.38 and 2 at 2.39 Å) [AgF₆ octahedron, angles 81 to 94°]", "Pd": "6 F (2 at 1.95 and 4 at 2.12 Å) [PdF₆ octahedron, angles 80 to 100°]", "F1": "1 Tl at 2.11 Å and 2 Ag at 2.39 Å", "F2": "1 Pd at 1.95 Å and 2 Ag at 2.35 Å", "F3": "1 Pd at 2.12 Å, 1 Tl at 2.25 Å and 1 Ag at 2.38 Å"}, "shortest_distances_of_other_pairs_Å": {"Ag–Ag": 3.22, "Tl–Pd": 3.42}, "lowest_mixture_of_other_formulas": [{"formula": "Ag2PdF6", "space_group": "P4_2/mnm", "share_of_atoms": 0.5, "formation_energy_eV_per_atom": -1.435, "structure_is_from": "OQMD"}, {"formula": "TlAg2F5", "space_group": "Pnma", "share_of_atoms": 0.222, "formation_energy_eV_per_atom": -1.617, "structure_is_from": "Alexandria"}, {"formula": "Tl2F5", "space_group": "P6_3mc", "share_of_atoms": 0.194, "formation_energy_eV_per_atom": -2.025, "structure_is_by_analogy": true}, {"formula": "PdF2", "space_group": "Pa-3", "share_of_atoms": 0.083, "formation_energy_eV_per_atom": -1.412, "structure_is_from": "the Materials Project"}], "energy_above_that_mixture_meV_per_atom": 38}, "structure": {"cell": {"a": 7.337, "b": 7.471, "c": 6.847}, "sites": [["Tl", "2a", 0, 0, 0], ["Ag", "4l", 0, 0.5, 0.2647], ["Pd", "2d", 0, 0, 0.5], ["F", "4g", 0.2876, 0, 0], ["F", "4h", 0.2663, 0, 0.5], ["F", "8n", 0, 0.1817, 0.2616]], "relaxed_in": "r²SCAN", "before_relaxation": {"source": "a calculated one from the Alexandria database", "space_group": "P-1", "cell": {"a": 5.091, "b": 5.505, "c": 6.989, "alpha": 89.29, "beta": 89.51, "gamma": 88.83}, "sites": [["Tl", "1a", 0, 0, 0], ["Ag", "2i", 0.4981, 0.4991, 0.2632], ["Pd", "1b", 0, 0, 0.5], ["F", "2i", 0.1829, 0.1759, 0.2668], ["F", "2i", 0.1874, 0.1821, 0.7427], ["F", "2i", 0.2742, 0.736, 0.4998], ["F", "2i", 0.2976, 0.7186, 0.9991]]}}, "notes_on_the_results": {"notes": ["DFT reaches this structure both by itself and after a learned potential has taken the relaxation's first steps. No distortion of lower symmetry was looked for, except any that an order of spins or orbitals brings, so the crystal may be unstable against one.", "The crystal's relaxation began in space group P-1 with 12 atoms in the primitive cell, and ended within 0.03 Å of the higher symmetry of space group Cmmm.", "Through its 6 F, Tl shares edges with 2 Pd, and corners with 8 Ag. Through its 6 F, Ag shares edges with 2 Ag, and corners with 4 Tl and 4 Pd. Through its 6 F, Pd shares edges with 2 Tl, and corners with 8 Ag.", "The formation energy is relative to hcp Tl, fcc Ag, fcc Pd (ferromagnetic in r²SCAN, unlike the real metal; the moments lower that metal by about 10 meV per Pd atom) and F₂ molecules.", "The PdF₂ in the mixture lies 2 meV per atom below its usual form, which is in space group P4_2/mnm (COD 2310524).", "Spin–orbit coupling changes the gap by at most a third, and on average narrows the direct gaps by under a third of the least one, so the bands are taken not to be inverted by it.", "Without a U, the gap in r²SCAN of a compound with moments on an open d shell can be several times too narrow."]}, "run_times": {"relaxation_and_ground_state": ["The learned potential PET-MAD, first guess at the structure, which DFT may not use (12 atoms): 13 s on 4 vCPUs (AMD EPYC).", "Our DFT code, r²SCAN single point, 3 runs (12 atoms): from 12 s (96 k-points, light settings) to 22 s (48 k-points, spin-polarised) on 4 vCPUs (Intel Xeon), summing to 54 s.", "Our DFT code, r²SCAN single point, 11 runs (spin-polarised): from 8 s (12 atoms, 108 k-points, light settings) to 46 s (24 atoms, 48 k-points, light settings) on 16 vCPUs, summing to 3.4 min.", "Our DFT code, r²SCAN relaxation, 6 runs (spin-polarised): from 15 s (12 atoms, 48 k-points, 6 steps) to 61 s (24 atoms, 4×4×4 k-mesh, 12 steps) on 16 vCPUs, summing to 3.4 min.", "Our DFT code, r²SCAN single point with band energies, 4 runs (24 atoms, spin-polarised): from 15 s (45 k-points, bands at 13 k-points) to 1.9 min (120 k-points, bands at 246 k-points) on 16 vCPUs (Intel Xeon), summing to 3.3 min.", "Our DFT code, r²SCAN+SOC single point with band energies, 2 runs (24 atoms, 45 k-points): 1.7 min (bands at 13 k-points) and 2.5 min (with a search for the band edges over many further k-points) on 16 vCPUs (Intel Xeon).", "Together these used 3.9 vCPU-hours."]}}